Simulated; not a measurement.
{"formula": "Er2Ni21B6", "space_group": "Fm-3m", "property": "orbital make-up of the electronic states", "method": {"name": "r²SCAN, with Löwdin's projections of the states", "program": "our DFT code", "known_error": "In our tests on 61 crystals, our DFT code and VASP agreed within 0.05 eV on a centre and 1 point on a share nine times in ten, but another choice of orbitals often changes a share by 10 to 60% of itself, and typically moves a centre by 0.1 eV, or by 0.3 for an early metal's d and 0.7 for a metal's p."}, "notes": ["Our DFT code projects the states on free atoms' orbitals, made orthogonal by Löwdin's method, and our own script averages over energy, so counts and shares are approximate.", "A shell's centre is the mean energy of the middle 80% of its filled states, over all its element's atoms, and its marks are the means around their 10% and 90% points. Its count includes its share of the bonds, so a formally empty shell has one too.", "Energies are from the Fermi level, and states are counted down to −12 eV, or −17 for Er 5d and B 2p. A shell may have gaps between its marks, so its centre is a mean and needn't be a level. Weight in a distant band can pull a mark far out, and the centre too.", "Densities of states are of both spins, and are converged to about 5%, except beside narrow peaks and in dips. Those at the Fermi level are averaged over about 0.1 eV, so beside a steep edge they take in its tail.", "The rest of the states lies in shells that aren't named, such as most elements' outer s, or in no orbital, as between the atoms. Most metals' empty p shells aren't projected on, so their neighbours' counts and shares take in part of that weight.", "The d shell of Er is wide enough to take in part of the neighbours' states, so its weight in the filled states and at the Fermi level can be too high.", "The remaining notes are on the crystal's structure and ground state.", "Er is calculated as trivalent, with its 4f electrons held in the core, so their moment and levels are left out. Its PAW file is pslibrary's, regenerated with an added f projector that was set by agreement with VASP."], "caution": "The crystal's structure or ground state is in some doubt; see the notes after the results.", "values": {"filled_shells": {"Er 5d": {"electrons_per_atom": 2.5, "centre_eV": -3.12, "lower_mark_eV": -6.1, "upper_mark_eV": -1.2}, "Ni 3d": {"electrons_per_atom": 8.8, "centre_eV": -2.1, "lower_mark_eV": -4.1, "upper_mark_eV": -0.6}, "B 2p": {"electrons_per_atom": 2.8, "centre_eV": -4.74, "lower_mark_eV": -6.5, "upper_mark_eV": -2.3}}, "states_at_the_fermi_level_per_eV_per_atom": 0.51, "mean_states_per_eV_per_atom_in_ranges_from_the_fermi_level": {"−1.5 to 0 eV": 1.65, "−0.3 to 0 eV": 0.74, "0 to 0.3 eV": 0.57, "0 to 1.5 eV": 0.33}, "shares_at_the_fermi_level_percent": {"Ni 3d": 80, "B 2p": 8, "Er 5d": 3, "the rest": 9}, "states_at_the_fermi_level_per_eV_per_atom_of_its_element": {"Er 5d": 0.2, "Ni 3d": 0.57, "B 2p": 0.19}}, "structure": {"cell": {"a": 10.551}, "sites": [["Er", "8c", 0.25, 0.25, 0.25], ["Ni", "4a", 0, 0, 0], ["Ni", "32f", 0.3874, 0.3874, 0.3874], ["Ni", "48h", 0, 0.1684, 0.1684], ["B", "24e", 0.2704, 0, 0]], "relaxed_in": "r²SCAN", "starting_structure": "a calculated one from the Materials Project"}, "ground_state": {"method": "r²SCAN", "program": "our DFT code", "energy_above_hull_meV_per_atom": 0, "magnetic_order_without_4f_moments": "ferromagnetic"}, "notes_on_the_results": {"notes": ["Within 1.5 eV of the Fermi level the density of states, per eV and atom and averaged over about 0.1 eV, is highest (2.84) at −1.20 eV. It stays above half of that from −2.12 to −0.93 eV, which reaches beyond those 1.5 eV. Within 1.5 eV of the Fermi level it is lowest (0.12) at +1.30 eV.", "The remaining notes are on the crystal's structure and ground state.", "DFT often gives a metal weak moments, outside its 4f shells, that the real one lacks, so this one's may not be real. In the real crystal, ordered 4f spins can induce such weak moments, and set their order."]}, "run_times": {"this_property": ["Our DFT code, r²SCAN single point with density of states (29 atoms, 6×6×6 k-mesh, 11×11×11 k-mesh for the density of states, spin-polarised): 66 s on 16 vCPUs (AMD EPYC)."]}}